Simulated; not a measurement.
{"formula": "Ca12PdZn6", "space_group": "Im-3", "property": "orbital make-up of the electronic states", "method": {"name": "r²SCAN, with Löwdin's projections of the states", "program": "our DFT code", "known_error": "In our tests on 61 crystals, our DFT code and VASP agreed within 0.05 eV on a centre and 1 point on a share nine times in ten, but another choice of orbitals often changes a share by 10 to 60% of itself, and typically moves a centre by 0.1 eV, or by 0.3 for an early metal's d and 0.7 for a metal's p."}, "notes": ["Our DFT code projects the states on free atoms' orbitals, made orthogonal by Löwdin's method, and our own script averages over energy, so counts and shares are approximate.", "A shell's centre is the mean energy of the middle 80% of its filled states, over all its element's atoms, and its marks are the means around their 10% and 90% points. Its count includes its share of the bonds, so a formally empty shell has one too.", "In our tests against measurement (in arXiv:1505.05245 and arXiv:2007.11150), r²SCAN put the d states of Zn and Cd 1.6 to 3.2 eV too high.", "Energies are from the Fermi level, and states are counted down to −12 eV, or −17 for Zn 3d. A shell may have gaps between its marks, so its centre is a mean and needn't be a level. Weight in a distant band can pull a mark far out, and the centre too.", "Densities of states are of both spins, and are converged to about 5%, except beside narrow peaks and in dips. Those at the Fermi level are averaged over about 0.1 eV, so beside a steep edge they take in its tail.", "The empty d shell of Ca is projected on for the shares, and not for the counts.", "The d shell of Ca is wide enough to take in part of the neighbours' states, so its weight at the Fermi level can be too high."], "caution": "Some of these results are doubtful; see the notes after them.", "structure": {"cell": {"a": 10.391}, "sites": [["Ca", "24g", 0, 0.1841, 0.2893], ["Pd", "2a", 0, 0, 0], ["Zn", "12e", 0.1208, 0, 0.5]], "relaxed_in": "r²SCAN", "starting_structure": "a calculated one from the Alexandria database"}, "values": {"filled_shells": {"Pd 4d": {"electrons_per_atom": 9.7, "centre_eV": -2.28, "lower_mark_eV": -2.4, "upper_mark_eV": -2.0}, "Zn 3d": {"electrons_per_atom": 10.0, "centre_eV": -7.38, "lower_mark_eV": -7.7, "upper_mark_eV": -7.2}}, "states_at_the_fermi_level_per_eV_per_atom": 0.83, "mean_states_per_eV_per_atom_in_ranges_from_the_fermi_level": {"−1.5 to 0 eV": 0.55, "−0.3 to 0 eV": 0.67, "0 to 0.3 eV": 0.97, "0 to 1.5 eV": 0.82}, "shares_at_the_fermi_level_percent": {"Ca 3d": 59, "Pd 4d": 1, "the rest": 40}, "states_at_the_fermi_level_per_eV_per_atom_of_its_element": {"Ca 3d": 0.78, "Pd 4d": 0.097, "Zn 3d": 0.007}}, "ground_state": {"method": "r²SCAN", "program": "our DFT code", "energy_above_hull_meV_per_atom": 83, "magnetic_order": "none"}, "notes_on_the_results": {"notes": ["Within 1.5 eV of the Fermi level the density of states, per eV and atom and averaged over about 0.1 eV, is highest (1.21) at +1.15 eV. It stays above half of that from +0.93 to +1.28 eV. Within 1.5 eV of the Fermi level it is lowest (0.20) at the lower end of that range.", "The rest of the states lies in shells that aren't named, such as most elements' outer s, or in no orbital, as between the atoms. At the Fermi level it is so large that the named shells are a poor description. Most metals' empty p shells aren't projected on, so their neighbours' counts and shares take in part of that weight."]}, "run_times": {"this_property": ["Our DFT code, r²SCAN single point with density of states, 2 runs (19 atoms, 5×5×5 k-mesh, 9×9×9 k-mesh for the density of states): 51 to 58 s each on 16 vCPUs (Intel Xeon).", "Of these, the runs added for the analysis of the shells (methods run: r²SCAN) used 14 vCPU-minutes.", "Of these, the runs added for the analysis of the Fermi level (methods run: r²SCAN) used 15 vCPU-minutes.", "A calculation may also rest on runs that weren't added for it."]}}